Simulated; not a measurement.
{"material": "amorphous Ca₀.₇Ga₀.₃O₀.₉₉N₀.₁₁ on Ge", "family": "amorphous insulators on silicon, germanium and other cubic channels", "design": {"channel": "Ge", "host": "Ca", "guest": "Ga", "share": 0.3, "nitrogen": 0.1}, "what": "band alignment of amorphous Ca₀.₇Ga₀.₃O₀.₉₉N₀.₁₁ and Ge(001), as the mean of 10 stacks", "method": "A stack is periodic, with two abrupt interfaces on Ge(001), and has no native oxide, interlayer, hydrogen or fixed charge. The insulator has just enough extra anions to take the electrons of the faces' cut bonds. The insulator was melted and quenched between the faces by the learned potential PET-MAD, with every mass set to 25 u, under restraints that keep the channel whole, its back bonds free of anions, the anions apart and the film unpolarised. Then r²SCAN relaxed it for up to about eight steps at one k-point, with the channel's inner planes held, and lined up the two sides by the potentials at their atoms. The insulator's edges are medians over 6 cells of the glass alone, which PET-MAD quenched and r²SCAN relaxed. They are from PBE0 with 1/ε∞ of exact exchange, in one snapshot of PET-MAD's zero-point and 300 K vibrations. The channel's edges are HSE06's at r²SCAN's lattice, with the valence edge raised as spin–orbit coupling raises r²SCAN's. The code is our DFT code, but for the channel's lattice and spin–orbit shift and the glass's ε∞, which are VASP's. The optical permittivity is from r²SCAN in VASP.", "check_against_measurements": {"summary": "This method failed its check, against internal photoemission from one group on 12 channels and photoemission from seven groups on silicon. Between channels, a change in the insulator's conduction edge over the channel's valence edge was 0.68 eV off (root mean square), where 0.5 was allowed and predicting no change gives 0.70. A change of insulator was 0.69 eV off for electrons, against 0.64, and 0.87 for holes, against 0.92. Without silica, both were about twice as far off as predicting no change. Against internal photoemission, the conduction edges of insulators other than silica lay 0.5 eV too low on silicon, on average, and 0.5 eV too high on germanium. Barriers for holes were 0.7 eV too high on average, and Al₂O₃'s and HfO₂'s on silicon 0.9 to 2.3 eV too high. Nine of the alloy channels weren't compared, SiGe among them. The channel's gap, which the barrier for electrons subtracts, is unchecked, as are the density, the permittivity and the bonds.", "properties": {}}, "caveats": ["The potential feels no long-range field, and it sets where the ions near the interface end up, and so the interface's dipole. Melting eight pairs again in r²SCAN moved their mean barriers by up to 0.7 eV, and the standard errors leave that out.", "A stack has a gap if r²SCAN gives it over 0.3 eV at its one k-point. The others are averaged in, and the mean is unsound if they are the majority.", "By our own rule, a cell is partly crystallised if its cations' strongest Bragg peak is over half a perfect crystal's. Glassy ones have 0.15 to 0.4 of it, and some lie between.", "The hybrid's gaps of these glasses can miss those of real films by about 2 eV either way. Silica's is 9.9 eV against a measured 8.9 (Afanas'ev and Stesmans, 2000)."], "percent_of_stacks_with_a_gap": 80.0, "channel_gap_ev": 0.618, "values": {"electron_barrier_ev": 1.642, "hole_barrier_ev": 2.074, "insulator_gap_ev": 4.334}, "standard_errors_of_sampling": {"electron_barrier_ev": 0.138, "hole_barrier_ev": 0.203, "insulator_gap_ev": 0.158}, "standard_deviation_between_stacks_ev": 0.381, "with_the_glass_edges_from": {"r2scan": {"electron_barrier_ev": 1.007, "hole_barrier_ev": 0.993}, "hse06": {"electron_barrier_ev": 1.276, "hole_barrier_ev": 1.594}, "dielectric_dependent_pbe0_at_rest": {"electron_barrier_ev": 1.739, "hole_barrier_ev": 2.275}}, "partly_crystallised_but_counted_with_the_rest": {"stacks": "0 of 10", "cells_of_the_glass": "0 of 6"}, "definitions": "The barrier for holes is the channel's valence edge less the insulator's, and that for electrons is the insulator's conduction edge less the channel's. By our own rule, the glass's valence edge passes over one filled level for every 20 anions, which in oxides usually puts it 0.2 to 0.7 eV under the highest, and with nitrogen can put it further. Its conduction edge passes over up to as many empty levels that are spread over fewer than ten atoms.", "run_times": ["r²SCAN and HSE06 on the channel's crystal in our DFT code (8 atoms): 44 s on 16 vCPUs (Intel Xeon).", "melt, quench and vibrations of the glass with PET-MAD, 6 runs (113 atoms): 1,853 to 2,839 s each on 4 vCPUs (AMD EPYC).", "r²SCAN relaxation of the glass in our DFT code, 6 runs (113 atoms): 197 to 545 s each on 16 vCPUs (AMD EPYC).", "levels of the glass in our DFT code, once with HSE06 and twice with dielectric-dependent PBE0, 6 runs (113 atoms): 411 to 790 s each on 16 vCPUs (AMD EPYC, Intel Xeon).", "melt and quench of the insulator on the channel with PET-MAD, 10 runs (250 atoms): 606 to 1,412 s each on 16 vCPUs (AMD EPYC, Intel Xeon).", "r²SCAN relaxation of the stack in our DFT code, 10 runs (250 atoms): 272 to 870 s each on 16 vCPUs (AMD EPYC)."]}